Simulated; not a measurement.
{"formula": "CuAlS2", "space_group": "I-42d", "property": "point defect", "of": {"defect": "Si on Al's site"}, "method": {"name": "r²SCAN supercell at one k-point, searched from several starting structures in PBEsol, corrected for its size, and set against HSE06's band edges", "program": "VASP 6.6.1, with our DFT code for the band edges and the permittivity, and pydefect 0.10.1 for the correction", "known_error": "Twenty donors' levels were 0.15 eV from measured ones on average, but the seven deeper than 0.1 eV were 0.4 off and the worst 1.4; formation energies were 0.5 eV off for Schottky and Frenkel pairs, nearly all in halides, and a like calculation of neutral oxygen vacancies was 0.8 eV off."}, "notes": ["Charges from +1 to −3 were calculated, in a supercell of 48 atoms whose images lie 9.9 Å apart. There, at one mean-value k-point, away from Γ, VASP relaxed 18 defect structures with PBEsol, and then, with r²SCAN, the best at each charge that the defect held. A relaxation stops, often at its first step in the second functional, once it is predicted to gain under 4 meV more in the first or 8 meV in the second, and that gain is counted. One that runs out of steps may have up to 50 meV left. The size correction (after Kumagai and Oba) uses a static permittivity of 7.8 to 8.1 by axis.", "The remaining notes are on the crystal's structure and ground state.", "r²SCAN puts Cu's and Ag's filled d levels too high, so such a compound's gap is typically 0.6 to 1.1 eV too narrow, and can close."], "caution": "Some of these results are doubtful; see the notes after them.", "values": {"host_band_gap_eV": 3.16, "stable_charges": null, "transition_levels": [{"charges": "+1/0", "above_valence_band_eV": null, "below_conduction_band_eV": null}, {"charges": "0/-1", "above_valence_band_eV": null, "below_conduction_band_eV": null}], "formation_energy_with_fermi_level_at_valence_band_top_eV": {"+1": -0.63, "0": null, "-1": 4.05, "-2": 7.58, "-3": 11.15}, "formation_energy_with_fermi_level_in_mid_gap_eV": null, "growth_for_these_energies": {"favours_the_defect": "most", "chemical_potentials_from_elements_at_0_K_eV": {"Si": -0.28, "Al": -1.86}, "in_equilibrium_with": ["solid Cu₄Si from our own calculations", "solid SiS₂ from the Materials Project", "solid Cu₅Si₂S₇ (structure by analogy)"]}, "unpaired_electrons": {"+1": 0, "0": 1, "-1": 0}}, "structure": {"cell": {"a": 5.294, "c": 10.478}, "sites": [["Cu", "4a", 0, 0, 0], ["Al", "4b", 0, 0, 0.5], ["S", "8d", 0.2568, 0.25, 0.125]], "relaxed_in": "r²SCAN", "starting_structure": "a measured one from the Crystallography Open Database"}, "ground_state": {"method": "r²SCAN", "program": "our DFT code", "energy_above_hull_meV_per_atom": 0, "magnetic_order": "none"}, "notes_on_the_results": {"notes": ["Aligned by the mean electrostatic potential, HSE06's valence-band top lies 0.82 eV below r²SCAN's, and its conduction-band bottom 0.04 eV above r²SCAN's, whose gap is 2.29 eV with the supercell's settings. Unless it is said below, a deep level stays put while those edges move, so its depth changes by that edge's shift.", "The charges' crossing (+1/−1) lies 2.34 eV above the valence-band top.", "At a charge of +1, it has 4 S at 2.17 Å, where Al had 4 S at 2.26 Å. At a charge of −1, it has 3 S at 2.26 to 2.30 Å, 1 Al at 2.61 Å and 2 Cu at 2.69 to 2.75 Å, where Al had 4 S at 2.26 Å, and lies 1.4 Å off the site. At a charge of 0 the defect has the localised electron. 26% of its orbital is on one Si, with 40% in all on three S nearby. The Si's 4 bonds to S, of 2.17 Å, lengthen by between 0.10 and 0.15 Å.", "At a charge of −3 it or the atoms near it can rearrange, but the best such structure that was found misses being stable by 0.79 eV where it comes nearest: it has 3 S at 2.37 to 2.68 Å and 2 Al at 2.47 to 2.53 Å, where Al had 4 S at 2.26 Å, and lies 1.1 Å off the site.", "The following capture's numbers are only for information, and aren't settled, since the energy of one of its two charges isn't. At a charge of 0 the defect can capture a hole from the valence-band top, which frees 2.15 eV. The atoms then move, by 2.7 amu^½ Å in mass-weighted distance, and give 0.69 eV to phonons, so the emission peaks at 1.46 eV. Of that relaxation, 0.07 eV is the correction for the cell's size, mostly for the ions' polarisation beyond it. The motion and its forces are only those within the cell. By the forces that set off that motion, the phonons' mean energy is 35 meV, and so the Huang–Rhys factor is 20. That makes the band 0.37 eV wide at half its height in the cold, and 0.48 eV at 300 K. The two states' parabolas cross 0.78 eV up, which is the classical barrier to capture without light. Any error in HSE06's gap passes into these energies.", "At a charge of 0 the electron is loosely trapped. In our tests such ones came out up to 1.1 eV deeper than in HSE06, so that charge's energy and levels aren't settled. That charge may be the lowest in mid-gap, so the energy there isn't settled.", "These numbers aren't settled, and are only for information. The charges that came out stable are +1, 0 and −1. With the Fermi level at the valence-band top, the formation energy came out at 1.52 eV at a charge of 0. A localised carrier's energy is from an orbital of the distorted cell without it, and moves with its band edge from r²SCAN to HSE06. Counted from the valence-band top, the runs put the level (+1/0) at 2.15 eV and the level (0/−1) at 2.52 eV. In mid-gap the formation energy came out at 0.95 eV.", "With the Fermi level less than 0.63 eV above the valence-band top its energy is below zero, so it would form until it had pushed the Fermi level back.", "The size correction reaches 2.0 eV, so the energy at a charge of −3 is less sure. Only the nearest neighbours are listed, so longer bonds may be left out. HSE06 often makes so wide a gap too narrow, by a few tenths of an eV or, in the widest, by over 2 eV, so levels may lie further from one edge or both than is given, and one just inside the true gap may be missed. The edges' error also passes into the formation energies of charged states, and of those with a shallow or localised carrier."]}, "run_times": {"this_property": ["Our DFT code, r²SCAN single point (8 atoms, 75 k-points): 2 s on 4 vCPUs (AMD EPYC).", "Our DFT code, HSE06 single point with band energies (8 atoms, 75 k-points, bands at 2 k-points): 17 s on 16 vCPUs (AMD EPYC).", "Our DFT code, r²SCAN single point with band energies (8 atoms, 147 k-points, bands at 4 k-points): 3 s on 4 vCPUs (AMD EPYC).", "Our DFT code, r²SCAN DFPT Γ-point phonons, permittivity and Born charges with their ground state (8 atoms, 5×5×5 k-mesh, 6×6×6 k-mesh for the field's response in a reduced basis): 66 s on 16 vCPUs (AMD EPYC).", "pydefect, finite-size charge corrections, 26 runs: 2 to 3 s each on 4 vCPUs (Intel Xeon), summing to 53 s.", "Its runs, timed or not, include those on the perfect crystal, and any on an element, but not those behind its hull of competing phases."]}}